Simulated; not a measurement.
{"formula": "BaSn3Te4", "space_group": "Cmmm", "property": "band gap", "method": {"name": "HSE06, without phonons or spin–orbit coupling, but for the values that name the coupling", "program": "dft"}, "notes": ["The change that spin–orbit coupling makes to the gap is from HSE06 made self-consistent with it.", "In our tests on 16 gaps under 4 eV, HSE06 with the coupling was 0.2 eV narrower than measured on average, and it can be 1 eV narrower in an ionic crystal.", "Coordinates of k are in the reciprocal axes of the conventional cell.", "The remaining notes are on the crystal's structure and ground state.", "The ground state's two gaps alone don't show whether spin–orbit coupling has inverted the bands."], "structure": {"cell": {"a": 9.276, "b": 13.056, "c": 4.595}, "sites": [["Ba", "2a", 0, 0, 0], ["Sn", "2b", 0.5, 0, 0], ["Sn", "4f", 0.25, 0.25, 0.5], ["Te", "4h", 0.2671, 0, 0.5], ["Te", "4i", 0, 0.2589, 0]], "relaxed_in": "r²SCAN+rVV10", "starting_structure": "a calculated one from the Alexandria database"}, "values": {"band_gap_eV": 0.62, "gap_type": "indirect", "valence_top_at": "Γ", "conduction_bottom_at": "zone-boundary point k = (0, 1, 0.5)", "least_direct_gap_eV": 0.68, "least_direct_gap_at": "Γ", "band_gap_with_spin_orbit_eV": 0.39, "least_direct_gap_with_spin_orbit_eV": 0.44}, "ground_state": {"method": "r²SCAN+rVV10", "program": "dft", "energy_above_hull_meV_per_atom": 63, "band_gap_eV": 0.44, "band_gap_with_spin_orbit_eV": 0.22, "magnetic_order": "none"}, "notes_on_the_results": {"on_the_method": {"known_error": "In our tests on 27 semiconductors to which it gave under 1 eV, HSE06 missed the measured gap by 0.2 eV on average."}}, "run_times": {"this_property": ["HSE06 single point with band energies, 2 runs (8 atoms): 26 s (54 k-points, bands at 4 k-points) and 35 s (45 k-points, bands at 5 k-points) on 16 vCPUs (AMD EPYC).", "HSE06 single point (8 atoms, 16 k-points): 10 s on 16 vCPUs (AMD EPYC).", "HSE06+SOC single point with band energies, 2 runs (8 atoms, 45 k-points): 1.9 min (bands at 1 k-point) and 2.4 min (bands at 5 k-points) on 32 vCPUs (AMD EPYC).", "Together these used 2.6 vCPU-hours."]}}